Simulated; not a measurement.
{"formula": "Zn4(P2S6)3", "space_group": "C2/m", "property": "relaxed structure and formation energy", "method": {"name": "r²SCAN+rVV10", "program": "dft", "known_error": "On layered crystals in our tests, it missed measured formation enthalpies by 0.08 eV per atom and volumes by 1.9% on average. Its competing phases and elements may have used one too. Put on one zero, their energies agreed within 0.13 meV per atom in nine of ten, but about one magnetic run in fifty ended in another state."}, "notes": ["A learned potential took the relaxation's first steps, and DFT finished it. No distortion of lower symmetry was looked for, except any that an order of spins or orbitals brings, so the crystal may be unstable against one.", "The hull is built from a list of measured and predicted phases of these elements, in the same method. Most of those were relaxed by a learned potential and then loosely by DFT, which in a few left the potential's cell as it was.", "A label such as P1 counts that element's sites, in the structure's order.", "The formation energy is relative to hcp Zn, black P (measured enthalpies usually start from red P or else from white P, which lies higher) and orthorhombic S₈.", "Our list of phases has no other structure of this formula, so none was compared.", "The gap in r²SCAN+rVV10 is typically 20 to 30% too narrow, by our tests."], "structure": {"cell": {"a": 18.169, "b": 10.608, "c": 6.531, "beta": 95.74}, "sites": [["Zn", "8j", 0.1255, 0.1738, 0.1751], ["P", "4i", 0.0241, 0, 0.8495], ["P", "4i", 0.2805, 0, 0.1228], ["P", "4i", 0.3751, 0, 0.7923], ["S", "4i", 0.0733, 0, 0.3441], ["S", "4i", 0.2583, 0, 0.7954], ["S", "4i", 0.3966, 0, 0.119], ["S", "8j", 0.0804, 0.1621, 0.829], ["S", "8j", 0.0842, 0.3498, 0.3419], ["S", "8j", 0.2474, 0.3383, 0.7469]], "relaxed_in": "r²SCAN+rVV10", "before_relaxation": {"source": "a measured one from the Crystallography Open Database", "space_group": "C2/m", "cell": {"a": 18.178, "b": 10.68, "c": 6.552, "beta": 95.27}, "sites": [["Zn", "8j", 0.1255, 0.1749, 0.1738], ["P", "4i", 0.0241, 0, 0.8502], ["P", "4i", 0.2812, 0, 0.1222], ["P", "4i", 0.3757, 0, 0.791], ["S", "4i", 0.0721, 0, 0.3424], ["S", "4i", 0.2595, 0, 0.7979], ["S", "4i", 0.397, 0, 0.1153], ["S", "8j", 0.0804, 0.1608, 0.8275], ["S", "8j", 0.0842, 0.3508, 0.3435], ["S", "8j", 0.2468, 0.3397, 0.7469]]}}, "values": {"formation_energy_eV_per_atom": -0.448, "energy_above_hull_meV_per_atom": 0, "cohesive_energy_eV_per_atom": 3.43, "band_gap_eV": 1.97, "gap_is_direct": false, "least_direct_gap_eV": 2.01, "density_g_per_cm3": 2.72, "volume_Å3_per_atom": 22.37, "magnetic_order": "none", "dimensions_of_bonding": 2, "is_polar": false, "nearest_neighbours_Å": {"P–S": 2.0, "Zn–S": 2.32}, "neighbours": {"Zn": "4 S (2 at 2.32, 1 at 2.33 and 1 at 2.39 Å) [ZnS₄ tetrahedron, angles 104 to 117°]", "P1": "3 S (2 at 2.01 and 1 at 2.07 Å) and 1 P at 2.23 Å", "P2 and P3": "4 S at 2.00 to 2.14 Å", "S1": "1 P at 2.07 Å and 2 Zn at 2.39 Å", "S2 and S3": "2 P at 2.11 to 2.14 Å (85 to 86° apart)", "S4, S5 and S6": "1 P at 2.00 to 2.01 Å and 1 Zn at 2.32 to 2.33 Å (P–S–Zn 96 to 107°)"}, "shortest_distances_of_other_pairs_Å": {"Zn–Zn": 3.69}, "lowest_mixture_of_other_formulas": [{"formula": "Zn3P2S8", "space_group": "P-4n2", "share_of_atoms": 0.619, "formation_energy_eV_per_atom": -0.581, "structure_is_from": "the Materials Project"}, {"formula": "P4S9", "space_group": "P2_1/c", "share_of_atoms": 0.348, "formation_energy_eV_per_atom": -0.213, "structure_is_from": "the Materials Project"}, {"formula": "P4S7", "space_group": "P2_1/c", "share_of_atoms": 0.033, "formation_energy_eV_per_atom": -0.223, "structure_is_from": "the Materials Project"}], "energy_above_that_mixture_meV_per_atom": -7}, "measured": ["Measured at an unlisted temperature: a = 18.178 Å, b = 10.680 Å, c = 6.552 Å and β = 95.27° (Acta Crystallographica B 34, 384, 1978; COD 2106259). The relaxed volume is 1.1% smaller. In the measured cell, the relaxed fractional coordinates put every atom within 0.03 Å of its measured place.", "Measured: volume 22.62 Å³/atom (diffraction)."], "notes_on_the_results": {"notes": ["Through its 4 S, Zn shares corners with 1 Zn (Zn–S–Zn 101°) and 4 P. Through its 3 S, P1 shares corners with 4 Zn. Through their 4 S, P2 and P3 each share an edge with 1 P, and corners with 2 Zn.", "The strongest bonds, judged by their lengths, form layers, and the shortest contact between those is P–S at 3.51 Å.", "No moments survive from a start with parallel spins.", "The band gap is indirect, from the zone-boundary point k = (1, 0, 0) to Γ. The least direct gap lies at a point near k = (0.18, 0, 0.04). Here k is in the reciprocal axes of the conventional cell."]}, "run_times": {"relaxation_and_ground_state": ["r²SCAN+rVV10 single point (28 atoms, 18 k-points, spin-polarised): 13 s on 16 vCPUs (AMD EPYC).", "r²SCAN+rVV10 relaxation, 2 runs (28 atoms): 13 s (64 k-points, 2 steps) and 21 s (18 k-points, 9 steps) on 16 vCPUs (AMD EPYC).", "r²SCAN+rVV10 single point with band energies, 3 runs (28 atoms, 24 k-points): from 8 s (bands at 15 k-points) to 15 s (bands at 47 k-points) on 16 vCPUs (AMD EPYC), summing to 33 s.", "Together these used 21 vCPU-minutes."]}}